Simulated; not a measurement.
{"formula": "KNiP3O9", "space_group": "R3", "property": "infrared spectrum", "method": {"name": "r²SCAN+U (U = 2.4 eV on Ni), from the harmonic vibrations at Γ and the Born charges, with those charges from Berry phases, and with the electronic permittivity in HSE06", "program": "dft", "known_error": "In our tests of r²SCAN on 200 measured infrared and Raman lines of 41 crystals, half of the frequencies were within 1.6% and nine in ten within 7%, soft ones worst, but no intensity was compared with a measurement; none of those tests was on a magnet."}, "notes": ["In our tests HSE06's electronic permittivity was 5% below the measured one in MnO, and 7 to 25% below PBEsol+U's in four oxides.", "By symmetry, the optical modes are 13A + 13E, seen in both Raman and infrared spectra.", "Only a few kinds of bond are examined in naming a mode's motion, so it may also stretch others.", "The lines are at their harmonic, transverse frequencies. Stability away from Γ wasn't calculated. Intensities are areas, averaged over directions and for a mole of the formula as it's written. A relative one has the largest as 100. Brackets give the direction of the field that is absorbed. Only the main shares of the kinetic energy are given.", "The remaining notes are on the crystal's structure and ground state.", "In our tests on oxides of divalent Mn or Ni, the gap in r²SCAN with a U was mostly too narrow, by up to 1.8 eV.", "r²SCAN+U can choose the wrong magnetic order, or give one to a crystal that really has none."], "caution": "The crystal's structure or ground state is in some doubt; see the notes after the results.", "values": {"infrared_active_lines": 26, "strongest_line_cm-1": 1254, "its_intensity_km_per_mol": 2697, "total_intensity_km_per_mol": 8868, "highest_polar_longitudinal_frequency_cm-1": 1322, "lines": [{"frequency_cm-1": 93, "symmetry": "E (⊥ c)", "relative_intensity": 2, "raman_active": true, "kinetic_energy": "K 76%"}, {"frequency_cm-1": 138, "symmetry": "E (⊥ c)", "relative_intensity": 0, "raman_active": true, "kinetic_energy": "O 67%"}, {"frequency_cm-1": 146, "symmetry": "A (∥ c)", "relative_intensity": 0, "raman_active": true, "kinetic_energy": "O 74%"}, {"frequency_cm-1": 162, "symmetry": "A (∥ c)", "relative_intensity": 2, "raman_active": true, "kinetic_energy": "K 69%, O 16%"}, {"frequency_cm-1": 177, "symmetry": "A (∥ c)", "relative_intensity": 0, "raman_active": true, "kinetic_energy": "O 57%, Ni 24%"}, {"frequency_cm-1": 196, "symmetry": "E (⊥ c)", "relative_intensity": 2, "raman_active": true, "kinetic_energy": "O 64%, Ni 23%"}, {"frequency_cm-1": 212, "symmetry": "A (∥ c)", "relative_intensity": 0, "raman_active": true, "kinetic_energy": "O 82%, P 17%"}, {"frequency_cm-1": 261, "symmetry": "E (⊥ c)", "relative_intensity": 11, "raman_active": true, "kinetic_energy": "O 60%, Ni 37%"}, {"frequency_cm-1": 295, "symmetry": "A (∥ c)", "relative_intensity": 0, "raman_active": true, "kinetic_energy": "O 42%, Ni 39%, P 18%"}, {"frequency_cm-1": 307, "symmetry": "E (⊥ c)", "relative_intensity": 0, "raman_active": true, "kinetic_energy": "O 85%"}, {"frequency_cm-1": 348, "symmetry": "A (∥ c)", "relative_intensity": 2, "raman_active": true, "kinetic_energy": "O 95%"}, {"frequency_cm-1": 363, "symmetry": "E (⊥ c)", "relative_intensity": 0, "raman_active": true, "kinetic_energy": "O 83%"}, {"frequency_cm-1": 407, "symmetry": "A (∥ c)", "relative_intensity": 6, "raman_active": true, "kinetic_energy": "O 65%, P 34%"}, {"frequency_cm-1": 456, "symmetry": "E (⊥ c)", "relative_intensity": 4, "raman_active": true, "kinetic_energy": "O 81%, P 15%"}, {"frequency_cm-1": 499, "symmetry": "A (∥ c)", "relative_intensity": 19, "raman_active": true, "kinetic_energy": "O 84%"}, {"frequency_cm-1": 514, "symmetry": "E (⊥ c)", "relative_intensity": 8, "raman_active": true, "kinetic_energy": "O 68%, P 32%"}, {"frequency_cm-1": 529, "symmetry": "A (∥ c)", "relative_intensity": 22, "raman_active": true, "kinetic_energy": "O 65%, P 34%"}, {"frequency_cm-1": 582, "symmetry": "E (⊥ c)", "relative_intensity": 8, "raman_active": true, "kinetic_energy": "O 77%, P 23%"}, {"frequency_cm-1": 688, "symmetry": "A (∥ c)", "relative_intensity": 2, "raman_active": true, "kinetic_energy": "O 64%, P 36%"}, {"frequency_cm-1": 757, "symmetry": "E (⊥ c)", "relative_intensity": 9, "raman_active": true, "kinetic_energy": "P 58%, O 42%"}, {"frequency_cm-1": 863, "symmetry": "A (∥ c)", "relative_intensity": 64, "raman_active": true, "kinetic_energy": "O 86%", "motion": "stretches P–O"}, {"frequency_cm-1": 994, "symmetry": "E (⊥ c)", "relative_intensity": 41, "raman_active": true, "kinetic_energy": "O 81%, P 19%", "motion": "stretches P–O"}, {"frequency_cm-1": 1092, "symmetry": "E (⊥ c)", "relative_intensity": 21, "raman_active": true, "kinetic_energy": "O 80%, P 20%", "motion": "stretches P–O"}, {"frequency_cm-1": 1166, "symmetry": "A (∥ c)", "relative_intensity": 3, "raman_active": true, "kinetic_energy": "O 73%, P 27%", "motion": "stretches P–O"}, {"frequency_cm-1": 1254, "symmetry": "E (⊥ c)", "relative_intensity": 100, "raman_active": true, "kinetic_energy": "O 54%, P 46%", "motion": "stretches P–O"}, {"frequency_cm-1": 1259, "symmetry": "A (∥ c)", "relative_intensity": 0, "raman_active": true, "kinetic_energy": "O 55%, P 45%", "motion": "stretches P–O"}]}, "structure": {"cell": {"a": 10.107, "c": 6.968}, "sites": [["K", "3a", 0, 0, 0], ["Ni", "3a", 0, 0, 0.4922], ["P", "9b", 0.1051, 0.7615, 0.3592], ["O", "9b", 0.0538, 0.7016, 0.5742], ["O", "9b", 0.0778, 0.89, 0.316], ["O", "9b", 0.1881, 0.0732, 0.6671]], "relaxed_in": "r²SCAN+U (U = 2.4 eV on Ni)", "starting_structure": "a measured one from the Crystallography Open Database"}, "ground_state": {"method": "r²SCAN+U", "program": "dft", "energy_above_hull_meV_per_atom": 0, "magnetic_order": "ferromagnetic", "kind_of_order_is_decided_in_this_method": false}, "notes_on_the_results": {"notes": ["The Born charges, as means over directions and each element's atoms, are 1.22 for K, 2.22 for Ni, 3.49 for P and −1.54 for O. A line's dipole needn't follow from the mean Born charges, since their principal values run from −3.15 to −0.84 for O.", "The remaining notes are on the crystal's structure and ground state.", "The magnetic order is undecided, since the lowest states are too close to rank with confidence."]}, "run_times": {"this_property": ["r²SCAN+U finite-difference Γ-point phonons with their ground state (14 atoms, 54 k-points, spin-polarised): 2.5 min on 16 vCPUs (AMD EPYC).", "r²SCAN+U single point with Berry-phase polarisation (14 atoms, 4×4×4 k-mesh, spin-polarised): 22 s on 4 vCPUs (AMD EPYC).", "r²SCAN+U single point with Berry-phase polarisation, 28 runs (14 atoms, 4×4×4 k-mesh, spin-polarised): 8 to 20 s each on 16 vCPUs (AMD EPYC), summing to 6.2 min.", "HSE06 single point (14 atoms, 3×3×3 k-mesh, spin-polarised): 25 s on 16 vCPUs (AMD EPYC).", "HSE06 DFPT permittivity and Born charges with their ground state (14 atoms, 3×3×3 k-mesh, further k-points of its own for the field's response, spin-polarised): 1.7 min on 32 vCPUs (AMD EPYC).", "Together these used 3.4 vCPU-hours."]}}